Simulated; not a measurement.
{"formula": "Rb4ICl3", "space_group": "I4/mmm", "property": "spin–orbit splittings at the band edges", "method": {"name": "r²SCAN with spin–orbit coupling", "program": "dft", "known_error": "In our tests on 11 semiconductors with no atom heavier than tellurium, r²SCAN's split-off energies were typically 5% under the measured ones (in Carrier and Wei, arXiv:cond-mat/0403409), while its gaps are usually too narrow, and its spin splittings have had only one test against measurement (Sakano et al., arXiv:1205.3005)."}, "notes": ["The bands, and so the gap, were made self-consistent with spin–orbit coupling, with no atom moved.", "The crystal has an inversion, which with time reversal keeps every level twofold, so no band's spins are split.", "Coordinates of k are in the reciprocal axes of the conventional cell.", "The remaining notes are on the crystal's structure and ground state.", "The gap of a halide in r²SCAN+rVV10 is typically 25 to 35% too narrow, by our tests.", "With spin–orbit coupling a gap in r²SCAN+rVV10 is usually too narrow, so it needn't be nearer the real one than the gap without."], "values": {"r²SCAN_gap_without_the_coupling_eV": 4.95, "r²SCAN_gap_with_the_coupling_eV": 4.67, "valence_top_at": "zone-boundary point k = (0, 0, 1)", "conduction_bottom_at": "Γ", "valence_spin_splitting_meV": 0, "valence_spin_splitting_coefficient_α_eV_Å": 0, "conduction_spin_splitting_meV": 0, "conduction_spin_splitting_coefficient_α_eV_Å": 0}, "structure": {"cell": {"a": 6.804, "c": 13.472}, "sites": [["Rb", "4c", 0, 0.5, 0], ["Rb", "4e", 0, 0, 0.2642], ["I", "2a", 0, 0, 0], ["Cl", "2b", 0, 0, 0.5], ["Cl", "4d", 0, 0.5, 0.25]], "relaxed_in": "r²SCAN+rVV10", "starting_structure": "a calculated one from the Alexandria database"}, "ground_state": {"method": "r²SCAN+rVV10", "program": "dft", "energy_above_hull_meV_per_atom": 39, "magnetic_order": "none"}, "notes_on_the_results": {"notes": ["Without the coupling, the valence edge at the zone-boundary point k = (0, 0, 1) has three levels within 230 meV. With it, the second pair of levels there lies 159 meV lower than the first, and the third 755 meV lower. The closest fit to one threefold level has a split-off energy of 646 meV. That doesn't count as a value, since without the coupling another level lies only 294 meV beyond them, and may be among those pairs.", "Without the coupling, the conduction edge isn't a threefold level that lies clear of the other bands, so it gets no split-off energy."]}, "run_times": {"this_property": ["r²SCAN single point, 2 runs (8 atoms): 10 s (32 k-points) and 19 s (147 k-points) on 4 vCPUs (Intel Xeon).", "r²SCAN single point with band energies, 2 runs (8 atoms, 32 k-points): 7 s (bands at 6 k-points) and 23 s (bands at 40 k-points) on 4 vCPUs (Intel Xeon).", "r²SCAN+SOC single point with band energies (8 atoms, 32 k-points, with a search for the band edges over many further k-points): 6 s on 16 vCPUs (AMD EPYC).", "Together these used 5.5 vCPU-minutes."]}}